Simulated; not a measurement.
{"formula": "C8H15N3S", "space_group": "P-1", "property": "relaxed structure and formation energy", "method": {"name": "r²SCAN+rVV10", "program": "dft", "known_error": "On molecular and organic crystals with hydrogen in our tests, none with a Hubbard U, it put 14 formation energies 0.1 eV per atom below their measured enthalpies, and made volumes 5% too small, on average. Its competing phases and elements may have used any of our builds. Put on one zero, their energies agreed within 0.13 meV per atom in nine of ten, but about one magnetic run in fifty ended in another state."}, "notes": ["The hull is built from a list of measured and predicted phases of these elements, in the same method. Most of those were relaxed by a learned potential and then loosely by DFT, which in a few left the potential's cell as it was.", "The formation energy leaves out zero-point energy, which matters with so much hydrogen, and in our tests those of compounds rich in N–H bonds lay 0.06 to 0.19 eV per atom below their measured enthalpies.", "The cohesive energy is relative to free atoms, and not to free molecules.", "An organic compound can lie far above the hull and still keep, since its bonds change only over high barriers.", "The groups are judged by their atoms' distances, and leave out bonds to metals.", "A label such as C1 counts that element's sites, in the structure's order.", "The formation energy is relative to graphite, H₂ molecules, N₂ molecules and orthorhombic S₈.", "Our list of phases has no other structure of this formula, so none was compared.", "In a crystal of molecules, the gap in r²SCAN+rVV10 was typically 35 to 45% narrower than by G₀W₀ in our tests."], "values": {"formation_energy_eV_per_atom": -0.12, "energy_above_hull_meV_per_atom": 135, "cohesive_energy_eV_per_atom": 4.35, "band_gap_eV": 3.29, "gap_is_direct": false, "least_direct_gap_eV": 3.38, "density_g_per_cm3": 1.33, "volume_Å3_per_atom": 8.55, "magnetic_order": "none", "covalent_groups_of_non_metals_per_formula_unit": {"C8H15N3S": 1}, "dimensions_of_bonding": 0, "is_polar": false, "nearest_neighbours_Å": {"H–N": 1.01, "C–H": 1.09, "C–N": 1.28, "C–S": 1.7}, "neighbours": {"C1": "1 N at 1.28 Å and 2 C at 1.50 and 1.51 Å", "C2, C5, C6 and C7": "2 H at 1.09 to 1.10 Å (106 to 107° apart) and 2 C at 1.50 to 1.54 Å (C–C–C 111 to 112°)", "C3": "2 N at 1.33 and 1.35 Å (118° apart) and 1 S at 1.70 Å", "C4": "1 H at 1.10 Å and 3 C (1 at 1.51, 1 at 1.52 and 1 at 1.54 Å)", "C8": "3 H at 1.09 Å and 1 C at 1.52 Å", "H1, H2, H4, H5, H7, H8, H10, H11, H12, H13, H14 and H15": "1 C at 1.09 to 1.10 Å", "H3 and H9": "1 N at 1.02 Å, facing 1 S at 2.37 to 2.47 Å (N–H···S 164 to 172°)", "H6": "1 N at 1.01 Å, facing 1 S at 2.81 Å (N–H···S 130°), with 1 N to the side at 2.23 Å (N–H···N 101°)", "N1": "1 C at 1.28 Å and 1 N at 1.37 Å (C–N–N 120°)", "N2": "2 H at 1.01 and 1.02 Å (121° apart) and 1 C at 1.33 Å", "N3": "1 H at 1.02 Å, 1 C at 1.35 Å and 1 N at 1.37 Å (C–N–N 118°)", "S": "1 C at 1.70 Å"}, "lowest_mixture_of_other_formulas": [{"formula": "(NH4)2S", "space_group": "Fm-3m", "share_of_atoms": 0.407, "formation_energy_eV_per_atom": -0.377, "structure_is_from": "OQMD"}, {"formula": "C", "share_of_atoms": 0.259}, {"formula": "CH4", "space_group": "I-43m", "share_of_atoms": 0.185, "formation_energy_eV_per_atom": -0.258, "structure_is_from": "the Materials Project"}, {"formula": "NH3", "space_group": "P2_13", "share_of_atoms": 0.148, "formation_energy_eV_per_atom": -0.365, "structure_is_from": "the Materials Project"}], "energy_above_that_mixture_meV_per_atom": 135}, "structure": {"cell": {"a": 5.858, "b": 7.961, "c": 10.659, "alpha": 82.79, "beta": 88.25, "gamma": 69.46}, "sites": [["C", "2i", 0.036, 0.3728, 0.2632], ["C", "2i", 0.0648, 0.7324, 0.9326], ["C", "2i", 0.1085, 0.7206, 0.4107], ["C", "2i", 0.1645, 0.6503, 0.8105], ["C", "2i", 0.1555, 0.0943, 0.0928], ["C", "2i", 0.2654, 0.2113, 0.2834], ["C", "2i", 0.3569, 0.1282, 0.161], ["C", "2i", 0.386, 0.4785, 0.8356], ["H", "2i", 0.0148, 0.6332, 0.9978], ["H", "2i", 0.1014, -0.0091, 0.1509], ["H", "2i", 0.1654, 0.0413, 0.5753], ["H", "2i", 0.2106, 0.7575, 0.9799], ["H", "2i", 0.2189, 0.7524, 0.7502], ["H", "2i", 0.2448, 0.2063, 0.6414], ["H", "2i", 0.2231, 0.0412, 0.0038], ["H", "2i", 0.2247, 0.1089, 0.3502], ["H", "2i", 0.3277, 0.4613, 0.4001], ["H", "2i", 0.3408, 0.3768, 0.9], ["H", "2i", 0.4105, 0.2415, 0.3268], ["H", "2i", 0.4251, 0.2198, 0.0986], ["H", "2i", 0.4519, 0.4191, 0.7489], ["H", "2i", 0.5115, 0.0024, 0.1836], ["H", "2i", 0.533, 0.5068, 0.8791], ["N", "2i", 0.011, 0.4744, 0.6949], ["N", "2i", 0.1163, 0.161, 0.6122], ["N", "2i", 0.1608, 0.5555, 0.374], ["S", "2i", 0.3297, 0.7728, 0.4788]], "relaxed_in": "r²SCAN+rVV10", "before_relaxation": {"source": "a measured one from the Crystallography Open Database", "space_group": "P-1", "cell": {"a": 6.026, "b": 8.065, "c": 10.913, "alpha": 83.9, "beta": 89.39, "gamma": 68.42}, "sites": [["C", "2i", 0.0441, 0.3747, 0.2654], ["C", "2i", 0.0603, 0.7327, 0.9246], ["C", "2i", 0.1142, 0.7198, 0.4126], ["C", "2i", 0.1541, 0.6475, 0.8062], ["C", "2i", 0.1581, 0.0952, 0.0993], ["C", "2i", 0.2731, 0.2133, 0.2832], ["C", "2i", 0.356, 0.1302, 0.1638], ["C", "2i", 0.3715, 0.4756, 0.8314], ["H", "2i", 0.019, 0.6458, 0.9822], ["H", "2i", 0.1147, 0.0041, 0.1513], ["H", "2i", 0.149, 0.061, 0.578], ["H", "2i", 0.1883, 0.7593, 0.9646], ["H", "2i", 0.2074, 0.7344, 0.7537], ["H", "2i", 0.208, 0.195, 0.637], ["H", "2i", 0.2151, 0.0476, 0.0201], ["H", "2i", 0.2496, 0.1222, 0.3447], ["H", "2i", 0.315, 0.478, 0.396], ["H", "2i", 0.3275, 0.3866, 0.8837], ["H", "2i", 0.3991, 0.2491, 0.3163], ["H", "2i", 0.4101, 0.212, 0.1081], ["H", "2i", 0.4305, 0.4286, 0.7532], ["H", "2i", 0.4934, 0.0158, 0.1823], ["H", "2i", 0.4968, 0.5004, 0.8735], ["N", "2i", 0.0032, 0.4731, 0.6934], ["N", "2i", 0.1066, 0.1654, 0.6078], ["N", "2i", 0.1694, 0.5561, 0.3744], ["S", "2i", 0.3281, 0.7725, 0.4806]]}}, "measured": ["Measured at 150 K: a = 6.026 Å, b = 8.065 Å, c = 10.913 Å, α = 83.90°, β = 89.39° and γ = 68.42° (Hicks et al., Acta Crystallographica E, 2011; COD 2232430). The relaxed volume is 5.8% smaller. In the measured cell, the relaxed fractional coordinates put every atom but H within 0.11 Å of its measured place, and every H within 0.28 Å. A measured place of H is often rough, above all where it was found with X-rays, which hardly see H and put it too near the atom that it is bonded to."], "notes_on_the_results": {"notes": ["DFT reaches this structure both by itself and after a learned potential has taken the relaxation's first steps. No distortion of lower symmetry was looked for, except any that an order of spins or orbitals brings, so the crystal may be unstable against one.", "Its volume ends 6% smaller than in the measured structure from which it began. The calculation leaves out thermal and zero-point expansion.", "The strongest bonds, judged by their lengths, form separate C₈H₁₅N₃S groups, and the shortest contact between those is H–H at 2.18 Å. Between atoms other than H it is C–N at 3.38 Å.", "No moments survive from a start with parallel spins.", "The band gap is indirect, from the zone-boundary point k = (0, 0, 0.5) to the zone-boundary point k = (0.5, 0.5, 0). The least direct gap lies at the zone-boundary point k = (0.5, 0.5, 0.5). Here k is in the reciprocal axes of the conventional cell."]}, "run_times": {"relaxation_and_ground_state": ["The learned potential PET-MAD, first guess at the structure, which DFT may not use (54 atoms): 33 s on 4 vCPUs (AMD EPYC).", "r²SCAN+rVV10 single point, 2 runs (54 atoms, 24 k-points, spin-polarised): 12 s each on 16 vCPUs (Intel Xeon).", "r²SCAN+rVV10 relaxation, 4 runs (54 atoms): from 11 s (18 k-points, 5 steps) to 44 s (24 k-points, 15 steps) on 16 vCPUs, summing to 83 s.", "r²SCAN+rVV10 single point with band energies, 3 runs (54 atoms, 24 k-points): from 13 s (bands at 30 k-points) to 30 s (bands at 60 k-points) on 16 vCPUs (Intel Xeon), summing to 64 s.", "Together these used 48 vCPU-minutes."]}}